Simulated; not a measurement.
{"formula": "YNiAl", "space_group": "P-62m", "property": "relaxed structure and ground state", "method": {"name": "vdW-DF-cx", "program": "VASP 6.6.1", "in_general": "The crystal is relaxed with density functional theory in VASP, a plane-wave PAW code, using vdW-DF-cx, a nonlocal van der Waals functional, with spin. DFT starts from a learned potential's guess (PET-MAD or PET-OMat) where that lies near the starting structure, and from the starting structure too where the guess goes far. A few collinear magnetic orders are tried wherever a moment survives, and the relaxation keeps the starting symmetry unless such an order lowers it. All this is at 0 K, for perfectly ordered crystals, without zero-point energy, spin–orbit coupling or a Hubbard U. VASP gives the energies, forces and stresses, and our own optimiser moves the atoms and the cell, with the stress corrected for the finite cutoff."}, "structure": {"cell": {"a": 6.889, "c": 3.884}, "sites": [["Y", "3f", 0.4156, 0, 0], ["Ni", "1a", 0, 0, 0], ["Ni", "2d", "1/3", "2/3", 0.5], ["Al", "3g", 0.7642, 0, 0.5]], "relaxed_in": "vdW-DF-cx", "starting_structure": "a calculated one from the Materials Project", "before_relaxation": {"space_group": "P-62m", "cell": {"a": 6.938, "c": 3.888}, "sites": [["Y", "3f", 0.417, 0, 0], ["Ni", "1a", 0, 0, 0], ["Ni", "2d", "1/3", "2/3", 0.5], ["Al", "3g", 0.7675, 0, 0.5]]}}, "values": {"volume_Å3_per_atom": 17.74, "density_g_per_cm3": 5.45, "formation_energy_eV_per_atom": -0.624, "band_gap_eV": 0.0, "magnetic_order": "none"}, "notes_on_the_results": {"notes": ["Relaxed YNiAl: space group P-62m, 9 atoms in the primitive cell, 17.74 Å³ per atom, 5.45 g/cm³", "Neighbours: Y has 5 Ni (4 at 2.84 and 1 at 2.86 Å), 6 Al (2 at 3.09 and 4 at 3.16 Å) and 4 Y at 3.59 Å. Ni1 has 6 Al at 2.53 Å and 3 Y at 2.86 Å. Ni2 has 3 Al at 2.70 Å and 6 Y at 2.84 Å. Al has 4 Ni (2 at 2.53 and 2 at 2.70 Å), 2 Al at 2.81 Å and 6 Y (2 at 3.09 and 4 at 3.16 Å). The shortest Ni–Ni distance is 3.88 Å.", "Formation energy: −0.624 eV per atom, from hcp Y (space group P6_3/mmc), ferromagnetic fcc Ni (space group Fm-3m) and fcc Al (space group Fm-3m).", "Magnetism: no moments. No lower state came from starting with parallel or opposed spins.", "Band gap (vdW-DF-cx): none, so it is a metal. The density of states at the Fermi level, averaged over about 0.1 eV, is 0.83 per eV per atom."]}, "run_times": {"this_calculation": ["VASP, vdW-DF-cx single point, 14 runs (9 atoms): from 68 s (200 k-points, light settings) to 47 min (200 k-points, spin-polarised, light settings) on 16 vCPUs, summing to 3.0 h.", "VASP, vdW-DF-cx single point, 4 runs (18 atoms, spin-polarised, light settings): from 15 min (100 k-points) to 2.2 h (144 k-points) on 32 vCPUs, summing to 5.1 h.", "The learned potential PET-OMat, finite-difference Hessian to precondition DFT's relaxation, 2 runs (9 atoms): 10 to 12 s each on 4 vCPUs (AMD EPYC).", "VASP, vdW-DF-cx relaxation, 2 runs (9 atoms): 12 min (360 k-points, 6 steps) and 16 min (200 k-points, 9 steps) on 16 vCPUs (AMD EPYC).", "VASP, vdW-DF-cx single point with band energies (9 atoms, 360 k-points, bands at 88 k-points): 3.4 min on 16 vCPUs (Intel Xeon).", "Together these used 219 vCPU-hours."]}}